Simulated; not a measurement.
{"formula": "Y5Ga2Ge", "space_group": "I4/mcm", "property": "electric field gradients and quadrupole couplings", "method": {"name": "r²SCAN", "program": "dft", "known_error": "In our tests on 74 crystals, 83 quadrupole couplings of various elements lay typically 10% from the measured ones, and within 25% four times in five, though small ones can be far off."}, "notes": ["The gradients are for atoms at rest. Vzz is the tensor's principal value of largest size. A coupling is the size of eQVzz/h, for the isotope's tabulated quadrupole moment Q (Stone, IAEA, INDC(NDS)-0833, 2021). A site's number counts its element's sites in the structure's order."], "caution": "Some of these results are doubtful; see the notes after them.", "structure": {"cell": {"a": 7.697, "c": 13.699}, "sites": [["Y", "4c", 0, 0, 0], ["Y", "16l", 0.167, 0.667, 0.1472], ["Ga", "8h", 0.3749, 0.8749, 0], ["Ge", "4a", 0, 0, 0.25]], "relaxed_in": "r²SCAN", "starting_structure": "a calculated one from the Alexandria database"}, "values": {"sites": {"Y1": {"Vzz_1e21_V_per_m2": 13.3, "asymmetry": 0.0}, "Y2": {"Vzz_1e21_V_per_m2": -2.97, "asymmetry": 0.83}, "Ga": {"Vzz_1e21_V_per_m2": 5.03, "asymmetry": 0.82, "Vzz_axis": "at right angles to c (towards a neighbouring Ga)", "isotope": "69Ga", "quadrupole_coupling_size_MHz": 20.8, "highest_NQR_line_MHz": 11.5}, "Ge": {"Vzz_1e21_V_per_m2": 2.43, "asymmetry": 0.0, "isotope": "73Ge", "quadrupole_coupling_size_MHz": 11.5, "highest_NQR_line_MHz": 1.92}}}, "ground_state": {"method": "r²SCAN", "program": "dft", "energy_above_hull_meV_per_atom": 38, "magnetic_order": "none"}, "notes_on_the_results": {"notes": ["By Löwdin's projections, Ga's p orbital along the axis of Vzz holds 0.76 electrons, and the two across it 0.97 each on average. These counts move charge from anions to cations, so they compare only between sites with like neighbours, and to about 0.03 electron. In our tests such counts followed large changes of a gradient, but not always those of about 10%.", "At Y1, Y2 and Ge, a coarser mesh of k-points may change the gradient by up to a quarter, or by 0.04 × 10²¹ V/m² where it is small.", "Where the asymmetry is near 1, Vzz's sign and axis say little."]}, "run_times": {"this_property": ["r²SCAN single point with electric field gradients (16 atoms, 600 k-points): 30 s on 16 vCPUs (Intel Xeon).", "r²SCAN single point with electric field gradients (16 atoms, 245 k-points): 47 s on 4 vCPUs (Intel Xeon).", "r²SCAN single point (16 atoms, 245 k-points): 68 s on 4 vCPUs (Intel Xeon).", "Together these used 16 vCPU-minutes."]}}